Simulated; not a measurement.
{"formula": "Ra3Ti3O8", "space_group": "P-1", "property": "effective masses", "method": {"name": "r²SCAN+U without spin–orbit coupling or phonons, as the bare bands' conductivity masses, averaged over each edge's carriers at 300 K", "program": "The DFT code and BoltzTraP2 26.3.1", "known_error": "We have no test on magnets, whose masses depend strongly on the functional and the U."}, "notes": ["A carrier's mass is the harmonic mean over directions.", "The distance to the next band is the least at one k-point, among the states within 0.1 eV of the edge.", "Spin–orbit coupling on its heavy atoms can change the masses markedly.", "The moments are held in their order, which a real crystal may have lost at 300 K. Another order, even of nearly the same energy, can halve or double a heavy mass.", "These masses can depend strongly on the U, and with the same U two codes differed by a quarter in one of our tests. Real carriers in such a crystal may hop as small polarons, which are left out.", "The remaining notes are on the crystal's structure and ground state.", "Nearly all the compounds of Ra from which the hull is built are copies of like elements' compounds, so a missing competing phase is likelier than usual.", "r²SCAN+U can choose the wrong magnetic order, or give one to a crystal that really has none.", "A U can give moments to a compound with one d electron that really has none, as it does the metal SrVO₃, and VO₂, whose ions really pair.", "With a U, an order of the d orbitals can distort a crystal far more than it really does."], "caution": "Some of these results are doubtful; see the notes after them.", "values": {"electron_mass_mₑ": 1.4, "electron_masses_by_direction_mₑ": {"at 14° from [11−1]": 0.77, "at 11° from [1−1−1]": 1.2, "at 26° from [1−11]": 23}, "electron_density_of_states_mass_mₑ": 2.6, "effective_density_of_conduction_states_at_300_K_per_cm3": 1e+20, "distance_to_the_next_conduction_band_of_its_spin_eV": 0.03, "hole_mass_mₑ": 1.7, "hole_masses_by_direction_mₑ": {"at 10° from b": 0.69, "at 10° from the normal to the ab plane": 5.3, "at 13° from the normal to the bc plane": 10}, "hole_density_of_states_mass_mₑ": 2.5, "effective_density_of_valence_states_at_300_K_per_cm3": 9.9e+19, "distance_to_the_next_valence_band_of_its_spin_eV": 0.74}, "structure": {"cell": {"a": 5.703, "b": 5.847, "c": 7.112, "alpha": 87.03, "beta": 89.11, "gamma": 61.46}, "sites": [["Ra", "1a", 0, 0, 0], ["Ra", "2i", 0.3375, 0.3263, 0.6712], ["Ti", "1b", 0, 0, 0.5], ["Ti", "2i", 0.3175, 0.3681, 0.1868], ["O", "1c", 0, 0.5, 0], ["O", "1e", 0.5, 0.5, 0], ["O", "2i", 0.1639, 0.1665, 0.3291], ["O", "2i", 0.1679, 0.6598, 0.3315], ["O", "2i", 0.3541, 0.8277, 0.6787]], "relaxed_in": "r²SCAN+U (U = 1.4 eV on Ti)", "starting_structure": "a guess, made by putting other elements into another crystal's structure, with its cell estimated from like compounds, by learned potentials and a fit to DFT's volumes"}, "ground_state": {"method": "r²SCAN+U", "program": "dft", "energy_above_hull_meV_per_atom": 35, "magnetic_order": "antiferromagnetic"}, "notes_on_the_results": {"notes": ["The gap of these bands, 0.27 eV, is well under HSE06's, 0.65, but HSE06 can overstate the gaps of such compounds, so either may be the nearer.", "The real crystal may be a metal, without these band edges.", "The magnetic cell is twice as large as the crystal's primitive cell. That folds the bands, so the next band can be the same one, brought from another wavevector.", "The remaining notes are on the crystal's structure and ground state.", "The crystal's relaxation began in space group C2/m with 14 atoms in the primitive cell, and didn't keep that symmetry.", "The lowest calculated mixture of competing phases rests on the fitted energy of Ti, with which that metal's compounds are usually off by 0.1 eV for each of its atoms, and seldom by over 0.3. Alloys and other metal-rich compounds of Ti are left out in r²SCAN+U, and one of them might lower the mixture.", "Against the structure on which the magnetic orders were first compared, the lowest one's relaxation strains the crystal by up to 1.2% and shifts atoms by up to 0.07 Å."]}, "run_times": {"this_property": ["r²SCAN+U single point with band energies, 5 runs (28 atoms, 240 k-points, spin-polarised): from 7.4 min (bands at 71 k-points) to 16 min (bands at 320 k-points) on 16 vCPUs (Intel Xeon), summing to 53 min.", "BoltzTraP2, band interpolation and Boltzmann transport (28 atoms, 10 bands, 592 irreducible k-points): 7 s on 4 vCPUs (AMD EPYC).", "Together these used 14 vCPU-hours."]}}